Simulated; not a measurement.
{"formula": "Rb3Ta2AsS11", "space_group": "Cc", "property": "relaxed structure and ground state", "method": {"name": "vdW-DF2", "program": "VASP 6.6.1", "in_general": "The crystal is relaxed with density functional theory in VASP, a plane-wave PAW code, using vdW-DF2, a nonlocal van der Waals functional, with spin. DFT starts from a learned potential's guess (PET-MAD or PET-OMat) where that lies near the starting structure, and from the starting structure too where the guess goes far. A few collinear magnetic orders are tried wherever a moment survives, and the relaxation keeps the starting symmetry unless such an order lowers it. All this is at 0 K, for perfectly ordered crystals, without zero-point energy, spin–orbit coupling or a Hubbard U. VASP gives the energies, forces and stresses, and our own optimiser moves the atoms and the cell, with the stress corrected for the finite cutoff."}, "values": {"volume_Å3_per_atom": 28.64, "density_g_per_cm3": 3.57, "formation_energy_eV_per_atom": -0.968, "band_gap_eV": 1.78, "least_direct_gap_eV": 1.83, "magnetic_order": "none"}, "structure": {"cell": {"a": 15.091, "b": 13.208, "c": 9.91, "beta": 99.58}, "sites": [["Rb", "4a", 0, 0.0672, 0], ["Rb", "4a", 0.1275, 0.4142, 0.7582], ["Rb", "4a", 0.2467, 0.0763, 0.6703], ["Ta", "4a", 0.1997, 0.2301, 0.2795], ["Ta", "4a", 0.3905, 0.2905, 0.0956], ["As", "4a", 0.4662, 0.1485, 0.834], ["S", "4a", 0.0332, 0.1682, 0.6843], ["S", "4a", 0.0996, 0.3011, 0.0733], ["S", "4a", 0.1203, 0.3488, 0.4241], ["S", "4a", 0.1333, 0.0855, 0.3332], ["S", "4a", 0.2046, 0.2033, 0.0267], ["S", "4a", 0.3057, 0.4521, 0.033], ["S", "4a", 0.309, 0.4055, 0.2384], ["S", "4a", 0.3289, 0.2518, 0.476], ["S", "4a", 0.3643, 0.1674, 0.3085], ["S", "4a", 0.4024, 0.3072, 0.8432], ["S", "4a", 0.4086, 0.1009, 0.0318]], "relaxed_in": "vdW-DF2", "starting_structure": "a measured one from the Crystallography Open Database", "before_relaxation": {"space_group": "Cc", "cell": {"a": 14.44, "b": 12.801, "c": 9.569, "beta": 99.29}, "sites": [["Rb", "4a", 0, 0.0663, 0], ["Rb", "4a", 0.1193, 0.4194, 0.7569], ["Rb", "4a", 0.2507, 0.0773, 0.6703], ["Ta", "4a", 0.2014, 0.2295, 0.277], ["Ta", "4a", 0.3872, 0.2915, 0.0916], ["As", "4a", 0.4683, 0.1561, 0.8298], ["S", "4a", 0.0332, 0.1669, 0.6801], ["S", "4a", 0.0978, 0.3037, 0.073], ["S", "4a", 0.1197, 0.3425, 0.4296], ["S", "4a", 0.1335, 0.0831, 0.33], ["S", "4a", 0.2045, 0.2077, 0.0213], ["S", "4a", 0.3, 0.4543, 0.0349], ["S", "4a", 0.306, 0.4042, 0.241], ["S", "4a", 0.3334, 0.2501, 0.4741], ["S", "4a", 0.3675, 0.1667, 0.303], ["S", "4a", 0.4019, 0.3134, 0.838], ["S", "4a", 0.4046, 0.1026, 0.0206]]}}, "measured": ["Measured at 100 K: a = 14.440 Å, b = 12.801 Å, c = 9.569 Å and β = 99.29° (Bera et al., Journal of the American Chemical Society, 2008; COD 4101694). The relaxed volume is 11.6% larger. In the measured cell, the relaxed fractional coordinates put every atom within 0.13 Å of its measured place."], "notes_on_the_results": {"notes": ["Relaxed Rb₃Ta₂AsS₁₁: space group Cc, 34 atoms in the primitive cell, 28.64 Å³ per atom, 3.57 g/cm³", "Neighbours: Rb1 has 10 S at 3.37 to 3.95 Å [2 more S at 4.26 to 4.33 Å]. Rb2 has 8 S at 3.41 to 3.89 Å and 1 As at 4.08 Å [3 more S at 4.16 to 4.22 Å]. Rb3 has 10 S at 3.32 to 4.05 Å and 1 As at 3.57 Å [1 more S at 4.42 Å]. Ta1 has 7 S (6 at 2.26 to 2.59 and 1 at 2.91 Å) [distorted TaS₇ pentagonal bipyramid]. Ta2 has 7 S at 2.25 to 3.00 Å [distorted TaS₇ pentagonal bipyramid]. As has 3 S (1 at 2.32, 1 at 2.35 and 1 at 2.36 Å) and 2 Rb at 3.57 and 4.08 Å. S1 and S4 have 1 Ta at 2.25 to 2.26 Å and 4 Rb at 3.32 to 3.60 Å. S2, S6 and S8 have 1 S at 2.12 to 2.15 Å, 1 Ta at 2.51 to 2.53 Å (S–S–Ta 66 to 67°) and 2 Rb at 3.37 to 3.55 Å. S3 has 1 As at 2.35 Å, 1 Ta at 2.55 Å (As–S–Ta 109°) and 2 Rb at 3.41 and 3.55 Å. S5 has 1 S at 2.15 Å, 2 Ta at 2.54 and 3.00 Å and 4 Rb at 3.54 to 4.05 Å. S7 has 1 S at 2.12 Å, 2 Ta at 2.53 and 2.91 Å and 2 Rb at 3.56 and 3.66 Å. S9 has 1 S at 2.14 Å, 2 Ta at 2.59 and 2.74 Å and 1 Rb at 3.82 Å. S10 has 1 As at 2.32 Å, 1 Ta at 2.55 Å (As–S–Ta 93°) and 2 Rb at 3.95 and 4.05 Å. S11 has 1 As at 2.36 Å, 1 Ta at 2.61 Å (As–S–Ta 91°) and 3 Rb (1 at 3.68, 1 at 3.80 and 1 at 4.00 Å). The shortest Ta–Ta distance is 3.74 Å.", "Formation energy: −0.968 eV per atom, from bcc Rb (space group Im-3m), bcc Ta (space group Im-3m), grey As (space group R-3m) and orthorhombic S₈ (space group Fddd).", "Magnetism: no moments survive from a start with parallel spins.", "Band gap (vdW-DF2): 1.78 eV, indirect, from a point near k = (0, 0.5, 0) to a point near k = (0.86, 0.06, −0.51). The least direct gap is 1.83 eV, at a point near k = (0.7, 0.07, −0.57). Here k is in the reciprocal axes of the conventional cell."]}, "run_times": {"this_calculation": ["The learned potential PET-MAD, first guess at the structure, which DFT may not use (34 atoms): 19 s on 4 vCPUs (AMD EPYC).", "VASP, vdW-DF2 single point, 2 runs (34 atoms): 7.6 min (24 k-points) and 12 min (9 k-points, spin-polarised, light settings) on 32 vCPUs.", "The learned potential PET-OMat, finite-difference Hessian to precondition DFT's relaxation (34 atoms): 21 s on 4 vCPUs (Intel Xeon).", "VASP, vdW-DF2 relaxation (34 atoms, 9 k-points, 6 steps): 90 min on 32 vCPUs (AMD EPYC).", "VASP, vdW-DF2 single point with band energies (34 atoms, 12 k-points, bands at 134 k-points): 65 min on 32 vCPUs (AMD EPYC).", "Together these used 93 vCPU-hours."]}}